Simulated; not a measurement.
{"formula": "CrPt6Sn", "space_group": "P4/mmm", "property": "magnetocrystalline anisotropy and orbital moments", "method": {"name": "r²SCAN with spin–orbit coupling, in the projected form, by second variation, summed by tetrahedra", "program": "dft", "known_error": "On 20 ferromagnetic metals in our tests, given their measured structures and orders, it had the measured easy direction for 16 and the anisotropy constant within a factor of two for 10, but another order can reverse its sign. r²SCAN has no unique form for spins that can tilt. On 60 random magnets with small cells, in the DFT code but with smearing, older PAW data and coarser k-meshes, the spin–orbit part in its multicollinear form, which we trust less, differed from the projected form's by a median of 21%, and had the other sign for 6. In the projected form, second variation came within 10% of self-consistent runs for 56 of the 58 of those that had both."}, "notes": ["The anisotropy field is 2K/M, the magnetic hardness is √(K/μ₀M²), and the bound on the energy product is for a coercivity as large as that field.", "With so heavy an element, second variation can be a third off a self-consistent result.", "The anisotropy is for 0 K, and includes the dipolar energy. We haven't tested the orbital moments against measurements.", "An element's sites are numbered as they come in the structure.", "The remaining notes are on the crystal's structure and ground state.", "r²SCAN puts the magnetic metals Cr, Fe and Co too low in energy beside many of their compounds, so one that has been made can seem unstable, most of all where that element is among its competing phases.", "r²SCAN can give a metal moments that are too large, or that the real one lacks, and can choose the wrong order."], "values": {"anisotropy_constant_MJ_per_m3": 4.44, "anisotropy_energy_meV_per_magnetic_atom": 3.5, "easy_axis": "c", "direction_is_clear_of_the_k_point_error": true, "anisotropy_field_T": 37, "magnetic_hardness_parameter": 7.73, "bound_on_the_energy_product_kJ_per_m3": 19, "spin_magnetisation_T": 0.31, "orbital_moments_μB": {"spins along c": {"Cr": 0.136, "Pt2": -0.009}, "spins along a": {"Cr": 0.128, "Pt2": 0.005}}}, "structure": {"cell": {"a": 3.962, "c": 7.94}, "sites": [["Cr", "1a", 0, 0, 0], ["Pt", "1c", 0.5, 0.5, 0], ["Pt", "1d", 0.5, 0.5, 0.5], ["Pt", "4i", 0, 0.5, 0.2412], ["Sn", "1b", 0, 0, 0.5]], "relaxed_in": "r²SCAN", "starting_structure": "a calculated one from the Alexandria database"}, "ground_state": {"method": "r²SCAN", "program": "dft", "energy_above_hull_meV_per_atom": 22, "magnetic_order": "ferromagnetic"}, "notes_on_the_results": {"notes": ["Spin–orbit coupling is added to the collinear state by second variation. In r²SCAN the spin moments within atomic spheres are Cr 3.18, Pt2 0.03 μB.", "The easy axis is c. Spins at right angles to it, along a, cost 3.46 meV per magnetic atom more, so K = 4.44 MJ/m³, to within about 0.26 from the k-points and how they are summed.", "In meV per magnetic atom, the energy along a less that along c is made of +3.16 from spin–orbit coupling in second variation with smearing, +0.33 from removing the smearing and −0.03 from the dipolar fields between the atoms (without a sample's shape). Half the change in each element's spin–orbit energy is Cr −0.13, Pt +2.49, Sn +0.14. That splits what two elements cause together equally between them, and would add up to the first part if second order were exact.", "Orbital moments are means over a site's atoms, projected on orthogonalised (Löwdin) atomic orbitals, in second variation, and positive where parallel to the atom's spin.", "The dipolar part is summed over the spin density of the run without spin–orbit coupling. It leaves out each atom's field on itself, taking an atom to be all the points that lie nearest to it.", "In its projected form, r²SCAN sees the spin density only along the direction that is being tested, so a tilt of the spins away from that direction has no exchange field.", "By the DFT code's own check, the state without spin–orbit coupling may be unstable. No lower one was sought, and it could have another anisotropy.", "The finest k-mesh has 3,456 points. The directions' energies are summed on it by tetrahedra, which have no smearing but converge more slowly with the k-mesh. The density, the spin and orbital moments and the elements' shares have a Gaussian smearing of 0.1 eV. The PAW data and the cutoff, of 627 eV, are the defaults of the DFT code."]}, "run_times": {"this_property": ["r²SCAN single point (8 atoms, 432 k-points, spin-polarised): 26 s on 4 vCPUs (Intel Xeon).", "NumPy and SciPy, dipolar sum over the spin density: 4 s on 4 vCPUs (Intel Xeon).", "r²SCAN single point with force-theorem magnetic anisotropy, continued from the converged state (8 atoms, 432 k-points, 3,456-point k-mesh for the non-self-consistent bands, spin-polarised): 3.0 min on 4 vCPUs (Intel Xeon).", "Together these used 14 vCPU-minutes."]}}